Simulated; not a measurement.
{"formula": "C17H9F4N", "space_group": "P-1", "property": "orbital make-up of the electronic states", "method": {"name": "r²SCAN+rVV10, with Löwdin's projections of the states", "program": "our DFT code", "known_error": "In our tests on 61 crystals, our DFT code and VASP agreed within 0.05 eV on a centre and 1 point on a share nine times in ten, but another choice of orbitals often changes a share by 10 to 60% of itself, and typically moves a centre by 0.1 eV, or by 0.3 for an early metal's d and 0.7 for a metal's p."}, "notes": ["Our DFT code projects the states on free atoms' orbitals, made orthogonal by Löwdin's method, and our own script averages over energy, so counts and shares are approximate.", "A shell's centre is the mean energy of the middle 80% of its filled states, over all its element's atoms, and its marks are the means around their 10% and 90% points. Its count includes its share of the bonds, so a formally empty shell has one too.", "Energies are from the valence-band top, and states are counted down to −12 eV. A shell may have gaps between its marks, so its centre is a mean and needn't be a level. Weight in a distant band can pull a mark far out, and the centre too.", "The shares of the highest filled and the lowest empty state are means over any states that are degenerate with them. Those within 0.3 eV can differ, since a flatter band nearby can outweigh that state.", "The rest of the states lies in shells that aren't named, such as most elements' outer s, or in no orbital, as between the atoms.", "The remaining notes are on the crystal's structure and ground state.", "In a crystal of molecules, the gap in r²SCAN+rVV10 was typically 35 to 45% narrower than by G₀W₀ in our tests."], "caution": "Some of these results are doubtful; see the notes after them.", "structure": {"cell": {"a": 5.954, "b": 7.209, "c": 14.386, "alpha": 91.32, "beta": 101.6, "gamma": 93.45}, "sites": [["C", "2i", 0.0189, 0.276, 0.2494], ["C", "2i", 0.0017, 0.2065, 0.7752], ["C", "2i", 0.0521, 0.7353, 0.8487], ["C", "2i", 0.0615, 0.76, 0.5875], ["C", "2i", 0.0742, 0.2634, 0.6117], ["C", "2i", 0.0793, 0.2159, 0.8726], ["C", "2i", 0.1441, 0.6884, 0.433], ["C", "2i", 0.1341, 0.7733, 0.6916], ["C", "2i", 0.1568, 0.1919, 0.4577], ["C", "2i", 0.1437, 0.2743, 0.7157], ["C", "2i", 0.2101, 0.6993, 0.531], ["C", "2i", 0.2245, 0.204, 0.5556], ["C", "2i", 0.2768, 0.7977, 0.8896], ["C", "2i", 0.3577, 0.3521, 0.7625], ["C", "2i", 0.3596, 0.8354, 0.7339], ["C", "2i", 0.4167, 0.3567, 0.8606], ["C", "2i", 0.4304, 0.8481, 0.832], ["H", "2i", 0.0675, 0.3053, 0.1065], ["H", "2i", 0.1935, 0.3269, 0.2807], ["H", "2i", 0.2601, 0.6372, 0.3908], ["H", "2i", 0.2718, 0.1383, 0.4155], ["H", "2i", 0.3327, 0.8066, 0.966], ["H", "2i", 0.3771, 0.6547, 0.5644], ["H", "2i", 0.3927, 0.162, 0.589], ["H", "2i", 0.3949, 0.1019, 0.1365], ["H", "2i", 0.4791, 0.8772, 0.6894], ["N", "2i", 0.2816, 0.2893, 0.9148], ["F", "2i", 0.0567, 0.855, 0.0722], ["F", "2i", 0.2074, 0.8742, 0.2609], ["F", "2i", 0.3778, 0.5677, 0.097], ["F", "2i", 0.4932, 0.5726, 0.2867]], "relaxed_in": "r²SCAN+rVV10", "starting_structure": "a measured one from the Crystallography Open Database"}, "values": {"filled_shells": {"C 2p": {"electrons_per_atom": 2.6, "centre_eV": -4.87, "lower_mark_eV": -9.6, "upper_mark_eV": -0.9}, "H 1s": {"electrons_per_atom": 0.7, "centre_eV": -5.65, "lower_mark_eV": -9.8, "upper_mark_eV": -2.8}, "N 2p": {"electrons_per_atom": 3.6, "centre_eV": -4.4, "lower_mark_eV": -10.8, "upper_mark_eV": -2.1}, "F 2p": {"electrons_per_atom": 5.2, "centre_eV": -6.42, "lower_mark_eV": -9.6, "upper_mark_eV": -3.8}}, "shares_within_0.3_eV_of_the_valence_band_top_percent": {"C 2p": 93, "N 2p": 4, "F 2p": 2, "the rest": 1}, "shares_within_0.3_eV_of_the_conduction_band_bottom_percent": {"C 2p": 80, "N 2p": 13, "F 2p": 2, "the rest": 4}, "shares_of_the_highest_filled_state_percent": {"C 2p": 93, "N 2p": 5, "F 2p": 1, "the rest": 1}, "shares_of_the_lowest_empty_state_percent": {"C 2p": 85, "N 2p": 9, "F 2p": 2, "the rest": 4}}, "ground_state": {"method": "r²SCAN+rVV10", "program": "our DFT code", "energy_above_hull_meV_per_atom": 307, "magnetic_order": "none"}, "notes_on_the_results": {"notes": ["What a shell has below the lowest energy that is counted, as in the 2s bands of N, O and F, is left out, so its count can be short. That limit may run through a band here, so the marks and centres of N 2p may depend on it.", "The remaining notes are on the crystal's structure and ground state.", "Its volume ends 8% smaller than in the measured structure from which it began. The calculation leaves out thermal and zero-point expansion."]}, "run_times": {"this_property": ["Our DFT code, r²SCAN+rVV10 single point with density of states (62 atoms, 60 k-points, 320-point k-mesh for the density of states): 4.1 min on 16 vCPUs (Intel Xeon)."]}}